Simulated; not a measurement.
{"formula": "C12H12FeO6", "space_group": "P2_1/c", "property": "band gap", "method": {"name": "HSE06, without phonons or spin–orbit coupling", "program": "dft", "known_error": "In our tests on 44 magnetic insulators of 3d metals, HSE06 missed the measured gap, mostly an edge of absorption, by 0.7 eV on average, and was usually too wide."}, "notes": ["The least direct gap is taken within one spin.", "HSE06's band edges were sought on its k-mesh, at points where the ground state's bands lie at or near their edges, and where its own levels pointed to a narrower gap. So a place that symmetry doesn't fix is usually taken from those bands, and is only rough.", "HSE06 can hold up moments and open a false gap in a compound that is really a metal, as many with one d electron or a mixed valence are.", "Coordinates of k are in the reciprocal axes of the conventional cell.", "The remaining notes are on the crystal's structure and ground state.", "r²SCAN+rVV10 can choose the wrong magnetic order, or give one to a crystal that really has none."], "caution": "The crystal's structure or ground state is in some doubt; see the notes after the results.", "values": {"band_gap_eV": 1.24, "gap_type": "indirect", "valence_top_at": "Γ", "conduction_bottom_at": "near k = (0.4, 0.32, −0.28)", "least_direct_gap_eV": 1.28, "least_direct_gap_at": "near k = (0.5, 0.17, −0.33)"}, "structure": {"cell": {"a": 12.787, "b": 6.198, "c": 7.256, "beta": 93.32}, "sites": [["Fe", "2a", 0, 0, 0], ["H", "4e", 0.0823, 0.1008, 0.4106], ["H", "4e", 0.0796, 0.1199, 0.6266], ["H", "4e", 0.2437, 0.0778, 0.1126], ["H", "4e", 0.2969, 0.6059, 0.2083], ["H", "4e", 0.3659, 0.2133, 0.4662], ["H", "4e", 0.4594, 0.6501, 0.1454], ["C", "4e", 0.1466, 0.7506, 0.7533], ["C", "4e", 0.2532, 0.7448, 0.6932], ["C", "4e", 0.2946, 0.5626, 0.6258], ["C", "4e", 0.3989, 0.5356, 0.564], ["C", "4e", 0.4252, 0.1615, 0.9814], ["C", "4e", 0.4764, 0.6969, 0.5811], ["O", "4e", 0.0791, 0.2045, 0.5133], ["O", "4e", 0.0884, 0.5822, 0.7395], ["O", "4e", 0.1141, 0.5741, 0.3203]], "relaxed_in": "r²SCAN+rVV10", "starting_structure": "a measured one from the Crystallography Open Database"}, "ground_state": {"method": "r²SCAN+rVV10", "program": "dft", "energy_above_hull_meV_per_atom": 169, "band_gap_eV": 0.23, "magnetic_order": "ferromagnetic", "kind_of_order_is_decided_in_this_method": false}, "notes_on_the_results": {"notes": ["Both edges belong to the minority spin.", "The remaining notes are on the crystal's structure and ground state.", "Its volume ends 7% smaller than in the measured structure from which it began.", "The magnetic order is undecided, since the lowest states are too close to rank with confidence.", "The gap depends on the order: in r²SCAN+rVV10 and on the same k-points, another state, with opposed spins and no net moment, has a gap that is 0.11 eV wider."]}, "run_times": {"this_property": ["HSE06 single point with band energies (62 atoms, 18 k-points, bands at 12 k-points, spin-polarised): 2.2 min on 32 vCPUs (AMD EPYC)."]}}